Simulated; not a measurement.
{"formula": "La6Sb3As2P", "space_group": "C2/m", "property": "band gap", "method": {"name": "HSE06, without phonons or spin–orbit coupling, but for the values that name the coupling", "program": "dft", "known_error": "In our tests HSE06 closed several narrow gaps, of up to 0.3 eV, and an optical one of 0.75 eV. A zero can also be false where the real crystal has a lower symmetry."}, "values": {"band_gap_eV": 0.0, "band_gap_with_spin_orbit_eV": 0.0}, "structure": {"cell": {"a": 19.544, "b": 4.465, "c": 8.976, "beta": 103.67}, "sites": [["La", "4i", 0.1616, 0, 0.5904], ["La", "4i", 0.1698, 0, 0.0753], ["La", "4i", 0.4972, 0, 0.2621], ["Sb", "2a", 0, 0, 0], ["Sb", "4i", 0.3327, 0, 0.6661], ["As", "4i", 0.3338, 0, 0.1672], ["P", "2c", 0, 0, 0.5]], "relaxed_in": "r²SCAN+rVV10", "starting_structure": "a calculated one from the Alexandria database"}, "ground_state": {"method": "r²SCAN+rVV10", "program": "dft", "energy_above_hull_meV_per_atom": 22, "band_gap_eV": 0.0, "band_gap_with_spin_orbit_eV": 0.0, "magnetic_order": "none"}, "notes_on_the_results": {"notes": ["The valence and conduction bands overlap, by at least 0.33 eV.", "When HSE06 is made self-consistent with spin–orbit coupling, any gap is still under 0.05 eV."]}, "run_times": {"this_property": ["HSE06 single point with band energies (12 atoms, 36 k-points, bands at 2 k-points): 31 s on 16 vCPUs (AMD EPYC).", "HSE06+SOC single point (12 atoms, 36 k-points): 4.1 min on 16 vCPUs (AMD EPYC).", "Together these used 73 vCPU-minutes."]}}